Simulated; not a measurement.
{"formula": "C9H5BrO2", "space_group": "P2_1", "property": "band gap", "method": {"name": "HSE06, without phonons or spin–orbit coupling, but for the values that name the coupling", "program": "dft", "known_error": ""}, "notes": ["Coordinates of k are in the reciprocal axes of the conventional cell."], "values": {"band_gap_eV": 3.98, "gap_type": "indirect", "valence_top_at": "zone-boundary point k = (0.5, 0, −0.5)", "conduction_bottom_at": "zone-boundary point k = (0.5, 0.5, 0)", "least_direct_gap_eV": 4.05, "least_direct_gap_at": "zone-boundary point k = (0.5, 0.5, 0)", "band_gap_with_spin_orbit_eV": 3.98}, "structure": {"cell": {"a": 3.82, "b": 5.594, "c": 17.143, "beta": 95.42}, "sites": [["C", "2a", 0.0574, 0, 0.1883], ["C", "2a", 0.1439, 0.1538, 0.1303], ["C", "2a", 0.1529, 0.058, 0.2663], ["C", "2a", 0.1529, 0.9431, 0.3966], ["C", "2a", 0.325, 0.3646, 0.151], ["C", "2a", 0.3346, 0.138, 0.4233], ["C", "2a", 0.3358, 0.2682, 0.2874], ["C", "2a", 0.4216, 0.424, 0.228], ["C", "2a", 0.442, 0.3189, 0.3706], ["H", "2a", 0.0832, 0.3356, 0.8264], ["H", "2a", 0.0626, 0.8018, 0.4328], ["H", "2a", 0.0717, 0.1107, 0.0693], ["H", "2a", 0.3986, 0.1546, 0.486], ["H", "2a", 0.4334, 0.0849, 0.7546], ["O", "2a", 0.0585, 0.8986, 0.3204], ["O", "2a", 0.3875, 0.9992, 0.6084], ["Br", "2a", 0.4459, 0.568, 0.0686]], "relaxed_in": "r²SCAN+rVV10", "starting_structure": "a measured one from the Crystallography Open Database"}, "ground_state": {"method": "r²SCAN+rVV10", "program": "dft", "energy_above_hull_meV_per_atom": 294, "band_gap_eV": 3.09, "magnetic_order": "none"}, "notes_on_the_results": {"notes": ["Spin–orbit coupling doesn't change the gap in r²SCAN on this structure, and so is taken not to change HSE06's.", "The remaining notes are on the crystal's structure and ground state.", "Its volume ends 5% smaller than in the measured structure from which it began. The calculation leaves out thermal and zero-point expansion."]}, "run_times": {"this_property": ["HSE06 single point with band energies (34 atoms, 18 k-points, bands at 8 k-points): 23 s on 16 vCPUs (AMD EPYC).", "r²SCAN single point (34 atoms, 24 k-points): 12 s on 4 vCPUs (AMD EPYC).", "r²SCAN single point (34 atoms, 120 k-points): 14 s on 16 vCPUs (AMD EPYC).", "r²SCAN single point with band energies, 3 runs (34 atoms, 24 k-points): from 10 s (bands at 61 k-points) to 10 s (bands at 34 k-points) on 16 vCPUs (AMD EPYC), summing to 30 s.", "r²SCAN+SOC single point with band energies (34 atoms, 24 k-points, with a search for the band edges over many further k-points): 62 s on 16 vCPUs (AMD EPYC).", "Together these used 35 vCPU-minutes.", "Of these, the runs added for a study of the band edges with spin–orbit coupling (methods run: r²SCAN, r²SCAN+SOC) used 29 vCPU-minutes.", "A calculation may also rest on runs that weren't added for it."]}}